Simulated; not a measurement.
{"formula": "LaBiCu2O2S2", "space_group": "P4mm", "property": "point defect", "of": {"defect": "Mn on Cu's site"}, "method": {"name": "DD-RSH-CAM supercell at one k-point, with the atoms held where r²SCAN left them after a search in PBEsol, and corrected for its size", "program": "VASP 6.6.1, with our DFT code for the band gap and the permittivities, and pydefect 0.10.1 for the correction", "known_error": "Only four levels of V to Ni in semiconductors were checked, which were 0.5 eV from measured ones on average and up to 1.2."}, "notes": ["Charges from +4 to 0 were calculated, in a supercell of 64 atoms whose images lie 11.1 Å apart. There, at one mean-value k-point, away from Γ, VASP relaxed 27 defect structures with PBEsol, and then, with r²SCAN, the best at each charge that the defect held. A relaxation stops, often at its first step in the second functional, once it is predicted to gain under 4 meV more in the first or 8 meV in the second, and that gain is counted. One that runs out of steps may have up to 50 meV left. The size correction (after Kumagai and Oba) uses a static permittivity of 22 to 44 by axis.", "Where Mn has a partly filled d or f shell, its levels are less sure, since its structures and spins come from semilocal functionals, and a hybrid too can misplace such a shell.", "Only the nearest neighbours are listed, so longer bonds may be left out.", "The remaining notes are on the crystal's structure and ground state.", "r²SCAN binds monovalent Cu in oxides too weakly against divalent Cu and the metal, by about 0.1 eV for each Cu atom in our test against measurement. So it makes Cu₂O unstable against CuO and Cu, though the real one is stable.", "The ground state's two gaps alone don't show whether spin–orbit coupling has inverted the bands.", "r²SCAN puts Cu's and Ag's filled d levels too high, so such a compound's gap is typically 0.6 to 1.1 eV too narrow, and can close.", "With spin–orbit coupling a gap in r²SCAN is usually too narrow, unless the bands are inverted, so it needn't be nearer the real one than the gap without."], "caution": "Some of these results are doubtful; see the notes after them.", "structure": {"cell": {"a": 3.924, "c": 8.579}, "sites": [["La", "1a", 0, 0, 0], ["Bi", "1b", 0.5, 0.5, 0.2965], ["Cu", "2c", 0.5, 0, 0.6567], ["O", "2c", 0.5, 0, 0.1614], ["S", "1a", 0, 0, 0.5071], ["S", "1b", 0.5, 0.5, 0.8286]], "relaxed_in": "r²SCAN", "starting_structure": "a calculated one from the Open Quantum Materials Database"}, "values": {"host_band_gap_eV": 1.76, "stable_charges": [1, 0], "further_charges_may_be_stable": true, "transition_levels": [{"charges": "+1/0", "above_valence_band_eV": null, "below_conduction_band_eV": null}]}, "ground_state": {"method": "r²SCAN", "program": "our DFT code", "energy_above_hull_meV_per_atom": 2, "magnetic_order": "none"}, "notes_on_the_results": {"notes": ["VASP then ran DD-RSH-CAM on four of the defect's structures and on the perfect cell, with the atoms held. Those are the states that were stable in r²SCAN or might become so, with any other spin that lay lowest in PBEsol but that neither of the two could hold, and the hybrid hasn't tested any other charge. The valence-band top is the perfect cell's highest level, moved by r²SCAN's step from its k-point to the true top, and the gap of 1.8 eV is DD-RSH-CAM's by our DFT code. These values leave out spin–orbit coupling, which narrows the ground state's gap by 0.22 eV. DD-RSH-CAM's share of exact exchange falls from 100% at short range to 12% at long range, which is the inverse of the crystal's electronic permittivity, and is half way between at 0.4 Å. In our tests DD-RSH-CAM gives Cu₂O its measured gap, but makes those of CuCl, CuBr and CuI 0.5 to 0.8 eV too wide.", "As the Fermi level rises through the gap, the defect's charge goes from +1 to 0. (+1/0) isn't settled: at a charge of 0, a further electron may well be held like the one before it, but this method can't show by how much. It isn't known whether the defect can turn negative.", "Counting from the valence-band top, the study from r²SCAN's energies, in HSE06's gap of 1.4 eV, has (+1/0) not settled.", "At a charge of +1, with five unpaired electrons and 96% of the atoms' spin on one Mn, it has 4 S at 2.37 to 2.44 Å and 4 Cu at 2.83 to 2.86 Å, where Cu had 4 S at 2.34 to 2.45 Å and 4 Cu at 2.77 Å.", "In DD-RSH-CAM some of the charge is in a band at a charge of +4, +2 and 0, so those are left out.", "These further numbers aren't settled. States at a charge of +4 and 0 aren't counted, since some of the charge is in a band. If they are counted, then by DD-RSH-CAM's own states, at +4, +2, +1 and 0, (+4/+1) lies 0.13 eV above the valence-band top, and (+1/0) lies 0.28 eV inside the conduction band. The energy of so spread an electron depends on the cell. At its one k-point, the perfect crystal's lowest empty level lies 0.61 eV above the conduction-band bottom, and the electron gains up to 0.21 eV by exchange with itself. The energy of so spread a hole depends on the cell. At its one k-point, the perfect crystal's highest filled level lies 0.06 eV below the valence-band top, and the hole gains up to 0.21 eV by exchange with itself."]}, "run_times": {"this_property": ["Our DFT code, r²SCAN DFPT permittivity and Born charges with their ground state (8 atoms, 294 k-points, further k-points of its own for the field's response): 25 s on 16 vCPUs (AMD EPYC).", "Our DFT code, RPA@r²SCAN dielectric matrix at one q-point with its ground state (8 atoms, 4 k-points, 1,186 empty bands, 150 eV screening cutoff): 28 s on 16 vCPUs (Intel Xeon).", "Our DFT code, DD-RSH-CAM single point (8 atoms, 128 k-points): 57 s on 16 vCPUs (Intel Xeon).", "Our DFT code, r²SCAN single point, 2 runs (8 atoms): 11 s (64 k-points) and 16 s (294 k-points) on 4 vCPUs (Intel Xeon).", "Our DFT code, HSE06 single point (8 atoms, 128 k-points): 41 s on 16 vCPUs (Intel Xeon).", "Our DFT code, r²SCAN single point with band energies (8 atoms, 128 k-points, bands at 4 k-points): 11 s on 4 vCPUs (Intel Xeon).", "Our DFT code, r²SCAN DFPT Γ-point phonons, permittivity and Born charges with their ground state (8 atoms, 294 k-points, further k-points of its own for the field's response): 53 s on 16 vCPUs (AMD EPYC).", "pydefect, finite-size charge corrections, 31 runs: 2 to 4 s each on 4 vCPUs, summing to 76 s.", "Its runs, timed or not, include those on the perfect crystal, and the semilocal search for the defect's structures."]}}